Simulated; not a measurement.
{"material": "R32 Ni₃Se₂(10-11) on Pnma HfSi(110)", "family": "joints between two conductors", "design": {"substrate": "HfSi", "film": "Ni3Se2", "fit": 1}, "method": "One abrupt interface between two stoichiometric slabs in vacuum, at 0 K, with the film strained to the substrate. Indices are on the axes of each space group's standard setting. Each crystal was relaxed beforehand in r²SCAN+rVV10 in VASP. The learned potential PET-MAD ranked its faces and endings, and with D3 chose the arrangement, and but for magnetic metals and some other magnets set the film's thinning and inner displacements and each slab's far face, which DFT holds as they are. r²SCAN+rVV10 in our DFT code (PAW, 480 eV, dipole correction) relaxed up to 6 Å on each side of the interface, and the same atoms of each slab alone, for up to three pairs of endings. The values are those of the pair with the highest work of separation less the cost of its two cuts, which is the potential's less what the bare slabs gain in DFT.", "check_against_measurements": {"summary": "The works were compared with published values for 30 pairs. The 6 pairs of solid elements, whose values rest on estimated surface energies, were 0.27 J/m² off (root mean square), but the 24 of a metal on a carbide, nitride or boride, mostly measured as liquid drops and then raised by 28% (the median by which the solid metals' calculated surface energies exceed their liquids' measured surface tensions), were 1.3 J/m² too high on average, and their differences hardly beat predicting none (1.15 against 1.26 J/m²). The work functions of 41 faces, nearly all of elements, were 0.31 eV off, and 0.11 eV too low on average. Works between other compounds, and the distance, are unchecked. About a fifth of the library was added after this comparison: most of its magnets, ordered alloys and semimetals, every crystal of over 24 atoms, and those with Pr, Nd or a noble gas.", "properties": {"work of separation": {"bar": "missed, with an error in a change of 1.18 J/m², against a bar of 0.45 and 1.44 for predicting no change", "least_change_taken_as_resolved": "1.45 J/m²"}, "contact potential": {"bar": "missed, with an error in a change of 0.41 eV, against a bar of 0.30 and 0.82 for predicting no change", "least_change_taken_as_resolved": "0.45 eV"}}}, "warnings": ["Nothing tests how far the two crystals would react in time, or whether this interface could be grown. Other faces, endings or oxygen contents can give very different values."], "caution": "Some of these results are doubtful; see the notes after them.", "substrate": {"formula": "HfSi", "space_group": "Pnma", "lattice_lengths_A": [6.853, 3.761, 5.218], "face": "(110)", "cells_in_the_ending": 1, "outer_planes_before_relaxing": "Si, Hf at 0.4 Å, Hf at 0.9 Å, Si₂ at 1.5 Å (the cut goes through a plane of Si₂, and leaves it partly filled, with Si)", "on_the_relaxed_bare_face": "each element's outermost atom lies at a depth of 0.0 Å for Si and 0.6 Å for Hf", "bare_work_function_eV": 4.09}, "film": {"formula": "Ni3Se2", "space_group": "R32", "lattice_lengths_A": [5.96, 5.96, 7.173], "face": "(10-11)", "cells_in_the_ending": 1, "outer_planes_before_relaxing": "NiSe, Ni at 1.1 Å, NiSe at 2.1 Å", "on_the_relaxed_bare_face": "each element's outermost atom lies at a depth of 0.0 Å for Se and 0.3 Å for Ni", "note": "The lattice lengths are the unstrained crystal's, and the bare levels the strained film's.", "bare_work_function_eV": 4.66}, "fit": "7 cells of Ni₃Se₂(10-11) on 3 of HfSi(110), with [11-2-3] along [1-11], in 122.4 Å² and 189 atoms; the film is strained by +4.1% and −4.3% in the plane and +0.5% along its normal", "values": {"work_of_separation_J_per_m2": 2.17, "shortest_distance_across_A": 2.14, "contact_potential_eV": 0.57}, "standard_errors": {}, "definitions": {"work_of_separation_J_per_m2": "The energy to part the interface into two relaxed slabs, with the film still strained.", "shortest_distance_across_A": "The shortest distance between an atom of the substrate and one of the film.", "contact_potential_eV": "The film's work function less the substrate's, on the bare faces that join."}, "search": ["the learned potential PET-MAD, with D3's dispersion, relaxed 32 placings of 2 pairs of endings, and has a work of separation of 2.48 J/m² for this one", "HfSi ends, before relaxing and in one cell of its face, in Si, Hf at 0.4 Å, Hf at 0.9 Å, Si₂ at 1.5 Å (the cut goes through a plane of Si₂, and leaves it partly filled, with Si)", "Ni₃Se₂ ends, before relaxing and in one cell of its face, in NiSe, Ni at 1.1 Å, NiSe at 2.1 Å", "Ni₃Se₂ is chiral, and the search may have laid it in either hand"], "other_endings": ["in the same DFT with HfSi ending in Hf, Si₂ at 0.6 Å, Hf at 1.2 Å, Hf at 1.6 Å, which ranks 0.07 J/m² behind: contact potential +0.86 eV and work of separation 2.05 J/m², with a bare work function of 3.80 eV for HfSi and Ni–Si nearest across (its joined cell's furthest atom, of Se, moved 0.84 Å)"], "bonding": "shortest distance across 2.14 Å (Ni–Si, the film's atom first); contacts within 1.17 times their covalent radii and 0.7 Å of both atoms' shortest: Ni–Si 9.8 per nm² at 2.14–2.62 Å, Se–Hf 8.2 per nm² at 2.60–3.34 Å, Ni–Hf 11.4 per nm² at 2.71–2.99 Å", "structure": {"cell_A": [[5.218, 7.817, 0.0], [-10.436, 7.817, 0.0], [0.0, 0.0, 38.4]], "symbols": "Si Hf Hf Si Si Hf Hf Si Si Hf Hf Si Si Hf Hf Si Si Hf Hf Si Si Hf Hf Si Si Hf Hf Si Si Hf Hf Si Si Hf Hf Si Si Hf Hf Si Si Hf Hf Si Si Hf Hf Si Si Hf Hf Si Si Hf Hf Si Si Hf Hf Si Si Hf Hf Si Si Hf Hf Si Si Hf Hf Si Si Hf Hf Si Si Hf Hf Si Si Hf Hf Si Se Ni Ni Ni Se Se Ni Ni Ni Se Se Ni Ni Ni Se Se Ni Ni Ni Se Se Ni Ni Ni Se Se Ni Ni Ni Se Se Ni Ni Ni Se Se Ni Ni Ni Se Se Ni Ni Ni Se Se Ni Ni Ni Se Se Ni Ni Ni Se Se Ni Ni Ni Se Se Ni Ni Ni Se Se Ni Ni Ni Se Se Ni Ni Ni Se Se Ni Ni Ni Se Se Ni Ni Ni Se Se Ni Ni Ni Se Se Ni Ni Ni Se Se Ni Ni Ni Se Se Ni Ni Ni Se", "substrate_atoms": 84, "positions_from_the_learned_potential_A": [[-4.56, 13.5, 7.58], [-1.96, 12.79, 8.23], [-8.45, 7.87, 8.72], [-5.87, 7.2, 8.84], [-3.27, 10.5, 9.13], [-0.63, 9.69, 9.8], [-4.59, 12.68, 10.22], [-1.9, 11.86, 10.67], [-9.75, 7.44, 10.96], [-7.19, 6.63, 11.35], [-3.25, 9.65, 11.84], [-0.72, 8.83, 12.31], [-3.33, 12.24, 12.57], [-0.65, 11.42, 13.0], [-4.59, 14.43, 13.49], [-7.13, 5.81, 13.88], [-4.49, 9.18, 14.22], [-1.95, 8.37, 14.67], [-3.25, 11.39, 15.13], [-0.69, 10.58, 15.54], [-3.32, 14.0, 15.78], [-5.86, 5.36, 16.17], [-4.59, 8.31, 16.79], [-7.14, 7.46, 17.34], [-4.54, 10.84, 17.55], [-2.0, 10.13, 17.82], [-3.34, 13.15, 18.28], [-6.1, 4.6, 18.68], [0.66, 5.69, 7.58], [3.25, 4.98, 8.23], [1.99, 7.87, 8.72], [4.56, 7.2, 8.84], [-8.48, 10.5, 9.13], [-5.85, 9.69, 9.8], [0.63, 4.86, 10.22], [-7.12, 11.86, 10.67], [0.68, 7.44, 10.96], [3.25, 6.63, 11.35], [-8.47, 9.65, 11.84], [-5.94, 8.83, 12.31], [1.89, 4.42, 12.57], [-5.87, 11.42, 13.0], [0.65, 6.61, 13.51], [3.32, 5.8, 13.93], [0.72, 1.38, 14.22], [-7.19, 8.38, 14.67], [1.95, 3.58, 15.17], [-5.91, 10.57, 15.54], [1.92, 6.18, 15.87], [-5.86, 13.14, 16.29], [-9.78, 8.35, 16.79], [3.29, 7.62, 17.23], [0.62, 3.16, 17.61], [-7.22, 10.08, 17.79], [2.01, 5.39, 18.44], [-5.88, 12.19, 18.92], [-4.56, 5.69, 7.58], [-1.96, 4.98, 8.23], [-3.23, 7.87, 8.72], [-0.65, 7.2, 8.84], [-3.27, 2.69, 9.13], [-0.63, 1.88, 9.8], [-4.59, 4.86, 10.22], [-1.9, 4.04, 10.67], [-4.54, 7.44, 10.96], [-1.97, 6.63, 11.35], [1.96, 9.65, 11.84], [-0.72, 1.01, 12.31], [-3.33, 4.42, 12.57], [-0.65, 3.6, 13.0], [-4.57, 6.61, 13.49], [-1.9, 5.81, 13.91], [0.74, 9.19, 14.21], [3.27, 8.38, 14.64], [-3.24, 3.59, 15.14], [-0.71, 2.76, 15.61], [-3.3, 6.19, 15.82], [-0.65, 5.35, 16.23], [0.69, 8.38, 16.8], [-1.92, 7.52, 17.35], [0.63, 10.96, 17.5], [-1.96, 2.47, 18.02], [-3.39, 5.48, 18.36], [-0.68, 5.22, 18.88], [-4.69, 9.99, 30.82], [-4.75, 6.24, 30.48], [-3.56, 8.3, 29.63], [-7.58, 8.24, 28.53], [-5.45, 7.25, 28.54], [-4.77, 9.89, 26.5], [-4.94, 6.31, 26.45], [-3.59, 8.26, 25.39], [-7.52, 8.28, 24.4], [-5.45, 7.28, 24.4], [-4.78, 9.89, 22.24], [-4.78, 6.47, 22.38], [-3.52, 8.29, 21.12], [-4.02, 10.66, 19.78], [-5.04, 7.26, 19.77], [-2.45, 6.64, 30.82], [-2.51, 2.89, 30.48], [-1.32, 4.95, 29.63], [-5.34, 4.89, 28.53], [-3.22, 3.9, 28.54], [-2.54, 6.54, 26.5], [-2.7, 2.96, 26.45], [-1.36, 4.91, 25.39], [-5.29, 4.95, 24.38], [-3.23, 3.89, 24.37], [-2.43, 6.55, 22.26], [-2.65, 2.92, 22.35], [-1.41, 4.93, 20.98], [-1.53, 7.31, 19.8], [-3.25, 3.67, 20.27], [-0.96, 12.22, 30.82], [-1.02, 8.48, 30.48], [0.17, 10.53, 29.63], [-3.85, 10.48, 28.53], [-1.73, 9.49, 28.54], [-1.05, 12.12, 26.5], [-1.21, 8.54, 26.45], [0.13, 10.49, 25.39], [-3.83, 10.48, 24.33], [-1.75, 9.46, 24.34], [-1.09, 12.34, 22.36], [-1.17, 8.5, 22.26], [0.11, 10.54, 21.47], [-5.04, 5.05, 20.49], [-1.84, 9.7, 20.35], [-0.21, 3.29, 30.82], [-5.49, 15.18, 30.48], [0.92, 1.6, 29.63], [2.11, 9.36, 28.53], [4.24, 8.37, 28.54], [-0.3, 3.19, 26.5], [4.75, 7.42, 26.45], [0.88, 1.56, 25.39], [2.18, 9.36, 24.38], [4.27, 8.3, 24.26], [-0.3, 3.28, 22.27], [-5.49, 15.06, 22.17], [0.84, 1.46, 21.24], [0.56, 3.67, 19.98], [4.23, 8.53, 20.04], [1.28, 8.87, 30.82], [1.22, 5.13, 30.48], [2.41, 7.18, 29.63], [-1.61, 7.13, 28.53], [0.51, 6.14, 28.54], [1.19, 8.77, 26.5], [1.02, 5.19, 26.45], [2.37, 7.14, 25.39], [-1.56, 7.14, 24.36], [0.5, 6.08, 24.3], [1.21, 8.67, 22.41], [0.99, 5.22, 22.08], [2.55, 6.95, 20.82], [2.0, 9.27, 20.3], [0.76, 7.53, 19.37], [-8.41, 7.75, 30.82], [-3.26, 11.83, 30.48], [-7.28, 6.06, 29.63], [-6.09, 13.83, 28.53], [-3.96, 12.84, 28.54], [-8.5, 7.66, 26.5], [-3.45, 11.89, 26.45], [-7.32, 6.02, 25.39], [-6.08, 13.83, 24.33], [-4.0, 12.8, 24.33], [-8.27, 7.7, 22.29], [-3.45, 11.85, 22.21], [-7.18, 6.24, 20.72], [-8.54, 7.94, 19.09], [-4.26, 13.4, 20.74], [3.51, 5.52, 30.82], [-6.98, 9.59, 30.48], [-5.79, 11.65, 29.63], [0.62, 3.78, 28.53], [-7.69, 10.6, 28.54], [3.43, 5.42, 26.5], [-7.18, 9.66, 26.45], [-5.83, 11.61, 25.39], [0.64, 3.8, 24.34], [-7.72, 10.6, 24.38], [3.3, 5.41, 22.3], [-7.12, 9.68, 22.33], [-5.94, 11.62, 21.12], [-5.78, 14.47, 18.78], [-7.86, 10.39, 20.28]], "relaxed_positions_A": [[-4.56, 13.5, 7.58], [-1.96, 12.79, 8.23], [-8.45, 7.87, 8.72], [-5.87, 7.2, 8.84], [-3.27, 10.5, 9.13], [-0.63, 9.69, 9.8], [-4.59, 12.68, 10.22], [-1.9, 11.86, 10.67], [-9.75, 7.44, 10.96], [-7.19, 6.63, 11.35], [-3.25, 9.65, 11.84], [-0.72, 8.83, 12.31], [-3.33, 12.24, 12.57], [-0.65, 11.42, 13.0], [-4.57, 14.45, 13.5], [-7.11, 5.82, 13.9], [-4.47, 9.22, 14.22], [-1.94, 8.39, 14.69], [-3.26, 11.43, 15.16], [-0.68, 10.62, 15.55], [-3.3, 14.05, 15.82], [-5.85, 5.41, 16.19], [-4.57, 8.36, 16.77], [-7.09, 7.54, 17.36], [-4.5, 10.88, 17.63], [-1.97, 10.16, 17.86], [-3.31, 13.23, 18.33], [-6.05, 4.62, 18.67], [0.66, 5.69, 7.58], [3.25, 4.98, 8.23], [1.99, 7.87, 8.72], [4.56, 7.2, 8.84], [-8.48, 10.5, 9.13], [-5.85, 9.69, 9.8], [0.63, 4.86, 10.22], [-7.12, 11.86, 10.67], [0.68, 7.44, 10.96], [3.25, 6.63, 11.35], [-8.47, 9.65, 11.84], [-5.94, 8.83, 12.31], [1.89, 4.42, 12.57], [-5.87, 11.42, 13.0], [0.67, 6.62, 13.52], [3.35, 5.8, 13.95], [0.72, 1.41, 14.24], [-7.17, 8.41, 14.67], [1.96, 3.61, 15.19], [-5.91, 10.61, 15.57], [1.93, 6.22, 15.89], [-5.84, 13.18, 16.33], [-9.75, 8.4, 16.83], [3.32, 7.67, 17.25], [0.64, 3.2, 17.65], [-7.2, 10.15, 17.83], [1.99, 5.46, 18.46], [-5.9, 12.26, 18.96], [-4.56, 5.69, 7.58], [-1.96, 4.98, 8.23], [-3.23, 7.87, 8.72], [-0.65, 7.2, 8.84], [-3.27, 2.69, 9.13], [-0.63, 1.88, 9.8], [-4.59, 4.86, 10.22], [-1.9, 4.04, 10.67], [-4.54, 7.44, 10.96], [-1.97, 6.63, 11.35], [1.96, 9.65, 11.84], [-0.72, 1.01, 12.31], [-3.33, 4.42, 12.57], [-0.65, 3.6, 13.0], [-4.55, 6.62, 13.51], [-1.87, 5.82, 13.92], [0.74, 9.21, 14.22], [3.28, 8.41, 14.66], [-3.24, 3.62, 15.14], [-0.72, 2.8, 15.63], [-3.29, 6.21, 15.86], [-0.63, 5.38, 16.25], [0.72, 8.4, 16.82], [-1.89, 7.55, 17.39], [0.66, 10.99, 17.51], [-1.96, 2.55, 18.05], [-3.39, 5.52, 18.42], [-0.69, 5.2, 18.88], [-4.66, 10.02, 30.89], [-4.72, 6.27, 30.56], [-3.53, 8.32, 29.7], [-7.55, 8.27, 28.6], [-5.43, 7.28, 28.61], [-4.75, 9.92, 26.58], [-4.92, 6.33, 26.52], [-3.57, 8.28, 25.47], [-7.5, 8.3, 24.48], [-5.42, 7.3, 24.47], [-4.78, 9.9, 22.31], [-4.84, 6.52, 22.38], [-3.49, 8.34, 21.17], [-3.94, 10.79, 19.91], [-5.03, 7.27, 19.89], [-2.43, 6.67, 30.89], [-2.49, 2.92, 30.56], [-1.3, 4.97, 29.7], [-5.32, 4.92, 28.6], [-3.19, 3.93, 28.61], [-2.51, 6.57, 26.58], [-2.68, 2.98, 26.52], [-1.33, 4.93, 25.47], [-5.29, 4.98, 24.45], [-3.21, 3.92, 24.44], [-2.43, 6.59, 22.32], [-2.65, 2.92, 22.43], [-1.36, 4.98, 21.01], [-1.57, 7.35, 19.83], [-3.24, 3.72, 20.38], [-0.93, 12.25, 30.89], [-1.0, 8.5, 30.56], [0.19, 10.56, 29.7], [-3.83, 10.5, 28.6], [-1.7, 9.51, 28.61], [-1.02, 12.15, 26.58], [-1.19, 8.57, 26.52], [0.16, 10.52, 25.47], [-3.82, 10.5, 24.42], [-1.73, 9.47, 24.41], [-1.08, 12.36, 22.43], [-1.15, 8.51, 22.3], [0.12, 10.55, 21.53], [-5.08, 5.03, 20.54], [-1.82, 9.75, 20.42], [-0.19, 3.31, 30.89], [-5.47, 15.2, 30.56], [0.94, 1.62, 29.7], [2.14, 9.39, 28.6], [4.26, 8.4, 28.61], [-0.28, 3.22, 26.58], [4.78, 7.45, 26.52], [0.91, 1.58, 25.47], [2.2, 9.39, 24.47], [4.28, 8.33, 24.36], [-0.3, 3.32, 22.33], [-5.55, 15.09, 22.26], [0.82, 1.46, 21.36], [0.57, 3.66, 19.99], [4.25, 8.49, 20.18], [1.3, 8.9, 30.89], [1.24, 5.15, 30.56], [2.43, 7.21, 29.7], [-1.59, 7.15, 28.6], [0.54, 6.16, 28.61], [1.22, 8.8, 26.58], [1.05, 5.22, 26.52], [2.4, 7.17, 25.47], [-1.55, 7.16, 24.43], [0.52, 6.11, 24.39], [1.24, 8.7, 22.48], [1.02, 5.23, 22.16], [2.5, 7.02, 20.97], [2.08, 9.32, 20.35], [0.76, 7.59, 19.44], [-8.39, 7.78, 30.89], [-3.23, 11.85, 30.56], [-7.26, 6.09, 29.7], [-6.06, 13.85, 28.6], [-3.94, 12.86, 28.61], [-8.47, 7.68, 26.58], [-3.42, 11.92, 26.52], [-7.29, 6.05, 25.47], [-6.08, 13.84, 24.4], [-3.99, 12.82, 24.42], [-8.34, 7.69, 22.41], [-3.45, 11.82, 22.33], [-7.16, 6.32, 20.81], [-8.42, 8.02, 19.17], [-4.2, 13.33, 20.8], [3.54, 5.55, 30.89], [-6.96, 9.62, 30.56], [-5.77, 11.67, 29.7], [0.65, 3.8, 28.6], [-7.66, 10.63, 28.61], [3.45, 5.45, 26.58], [-7.15, 9.68, 26.52], [-5.8, 11.63, 25.47], [0.66, 3.83, 24.42], [-7.7, 10.62, 24.45], [3.32, 5.42, 22.35], [-7.13, 9.65, 22.4], [-5.98, 11.58, 21.15], [-5.77, 14.55, 18.81], [-7.87, 10.3, 20.34]], "largest_force_eV_per_A": 0.06}, "notes_on_the_results": {"warnings": ["The joined cell has rearranged, moving an atom of Se in Ni₃Se₂ by 1.7 Å, and another search could end elsewhere.", "The crystals have begun to react or mix, and the values include that. These atoms have lost at least half of their shortest bonds to their own crystal, and are bonded to the other: 1 Ni of Ni₃Se₂ (from Ni to Si)."]}, "run_times": ["structure search with the learned potential PET-MAD and D3 (189 atoms): 339 s on 16 vCPUs (AMD EPYC).", "r²SCAN+rVV10 relaxation of a slab in our DFT code, 5 runs (84 to 189 atoms): 115 to 1,456 s each on 16 vCPUs (AMD EPYC, Intel Xeon).", "r²SCAN+rVV10 single point of a slab in our DFT code, 2 runs (189 atoms): 782 to 1,031 s each on 60 vCPUs (Intel Xeon).", "r²SCAN+rVV10 single point of a slab in our DFT code, 3 runs (84 to 105 atoms): 176 to 217 s each on 16 vCPUs (Intel Xeon)."]}